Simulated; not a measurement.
{"formula": "Ba3YIr2O9", "space_group": "P6_3/mmc", "property": "pair of antisites", "of": {"defect": "Ir and Y on each other's sites", "charge": 0}, "method": {"name": "r²SCAN supercell, relaxed in a fixed cell", "program": "dft", "known_error": "It wasn't checked against measurement; in our tests larger cells changed it by up to 0.52 eV, and may change it by more where the two atoms aren't neighbours or leave their sites."}, "notes": ["Two nearby atoms of unlike elements, from among Ba, Ir and Y, were exchanged in a ferromagnetic supercell of 90 atoms that repeats every 10.2 Å, and all atoms were relaxed in the fixed cell.", "An element's sites are numbered in the order in which the structure lists them.", "The values leave out spin–orbit coupling.", "The remaining notes are on the crystal's structure and ground state.", "Without a U, r²SCAN can turn an insulating oxide or halide with moments into a metal.", "r²SCAN can give a metal moments that are too large, or that the real one lacks, and can choose the wrong order."], "caution": "The crystal's structure or ground state is in some doubt; see the notes after the results.", "values": {"energy_to_exchange_two_nearby_atoms_eV": 2.76}, "structure": {"cell": {"a": 5.885, "c": 14.542}, "sites": [["Ba", "2b", 0, 0, 0.25], ["Ba", "4f", "1/3", "2/3", 0.0926], ["Y", "2a", 0, 0, 0], ["Ir", "4f", "1/3", "2/3", 0.6648], ["O", "6h", 0.5086, 0.0172, 0.25], ["O", "12k", 0.1766, 0.3532, 0.5873]], "relaxed_in": "r²SCAN", "starting_structure": "a calculated one from the Materials Project"}, "ground_state": {"method": "r²SCAN", "program": "dft", "energy_above_hull_meV_per_atom": 0, "magnetic_order": "ferromagnetic", "kind_of_order_is_decided_in_this_method": false}, "notes_on_the_results": {"notes": ["The cheapest pair is Ir–Y (4.16 Å), whose exchange takes 2.76 eV.", "The mean distance to the atoms that were nearest to each site goes from 1.99 to 2.21 Å with Y on Ir's site (6 O, which end at 2.08 to 2.34 Å) and from 2.20 to 2.00 Å with Ir on Y's site (6 O).", "The exchanged atoms' moments: Ir +0.6 μB, against +0.1 on its own site. Each is counted in a sphere whose size follows the atom's shortest bond, so part of a change can come from that. It changes the crystal's net moment by +4.29 μB.", "A learned potential (PET-OMat) gave DFT its first guesses. It also pushed the atoms around this pair to look for other minima, and the lowest that it reached in that way led DFT to the same energy as another starting structure. Also relaxed: Ba2–Ir (3.74 Å), 9.34 eV higher. That comparison is only on the relaxation's coarser k-points. Further pairs were relaxed only with that potential, which puts Ba2–Y (3.65 Å), Ba1–Y (3.64 Å), Ba2–Ir (3.56 Å) and Ba1–Ir (3.62 Å) higher, though it can misrank them.", "The remaining notes are on the crystal's structure and ground state.", "The magnetic order is undecided, since the lowest states are too close to rank with confidence.", "Spin–orbit coupling takes the ground state's density of states at the Fermi level from 0.29 to 0.36 per eV per atom."]}, "run_times": {"this_property": ["The learned potential PET-OMat, relaxations of a supercell with an antisite pair (90 atoms, 6 defect positions): 89 s on 16 vCPUs (Intel Xeon).", "r²SCAN relaxation in a fixed cell, 6 runs (90 atoms, 18 k-points, spin-polarised): from 2.4 min (6 steps) to 6.6 min (11 steps) on 16 vCPUs (AMD EPYC), summing to 26 min.", "r²SCAN single point, 5 runs (spin-polarised): from 41 s (30 atoms, 432 k-points) to 14 min (90 atoms, 144 k-points) on 16 vCPUs (AMD EPYC), summing to 21 min.", "r²SCAN single point, 2 runs (30 atoms, 54 k-points, spin-polarised): 45 to 50 s each on 4 vCPUs (AMD EPYC).", "Together these used 13 vCPU-hours.", "Its runs, timed or not, include those on the perfect crystal."]}}